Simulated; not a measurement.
{"formula": "HfPd14Al", "space_group": "P4/mmm", "property": "plasma frequency and Fermi velocity", "method": {"name": "r²SCAN", "program": "The DFT code and BoltzTraP2 26.3.1", "known_error": "In our tests on 28 metals, its plasma frequencies missed the measured ones by 13% in the median and were mostly too high, most of all in the magnets Fe and FeSn, at 1.7 and 2.6 times the measured."}, "notes": ["BoltzTraP2 interpolated the bands from 10115 irreducible k-points. The sums over the Fermi surface are at 300 K, without spin–orbit coupling. The plasma frequency is Drude's, unscreened. All electrons are taken to have one mean free path λ, which isn't calculated. Correlations that make electrons heavier are left out."], "structure": {"cell": {"a": 5.572, "c": 7.771}, "sites": [["Hf", "1a", 0, 0, 0], ["Pd", "1b", 0, 0, 0.5], ["Pd", "1d", 0.5, 0.5, 0.5], ["Pd", "2e", 0, 0.5, 0.5], ["Pd", "2f", 0, 0.5, 0], ["Pd", "8r", 0.2519, 0.2519, 0.2452], ["Al", "1c", 0.5, 0.5, 0]], "relaxed_in": "r²SCAN", "starting_structure": "a calculated one from the Alexandria database"}, "values": {"plasma_frequency_eV": 4.13, "rms_fermi_velocity_1e5_m_per_s": 3.32, "resistivity_times_mean_free_path_1e-16_ohm_m2": 11.6, "lowest_plasma_frequency_eV": 3.71, "highest_plasma_frequency_eV": 4.32, "resistivity_times_mean_free_path_along_best_axis_1e-16_ohm_m2": 10.9, "resistivity_times_mean_free_path_along_worst_axis_1e-16_ohm_m2": 13.3}, "ground_state": {"method": "r²SCAN", "program": "dft", "energy_above_hull_meV_per_atom": 37, "magnetic_order": "none"}, "notes_on_the_results": {"notes": ["The plasma frequency is 4.32 eV in the ab plane and 3.71 along c, with a root mean square of 4.13. On their own k-mesh, these sums have 0.89 states per eV and atom at the Fermi level.", "The resistivity times λ is 10.9 × 10⁻¹⁶ Ω m² in the ab plane and 13.3 along c, with a harmonic mean of 11.6."]}, "run_times": {"this_property": ["r²SCAN single point with band energies, 39 runs (16 atoms, 245 k-points): from 8 s (bands at 40 k-points) to 62 s (bands at 320 k-points) on 16 vCPUs, summing to 20 min.", "BoltzTraP2, band interpolation and Boltzmann transport, 5 runs (16 atoms, 14 bands): from 4 s (40 irreducible k-points) to 17 s (1,404 irreducible k-points) on 4 vCPUs (AMD EPYC), summing to 38 s.", "BoltzTraP2, band interpolation and Boltzmann transport, 2 runs (16 atoms, 14 bands): 60 s (3,672 irreducible k-points) and 6.8 min (10,115 irreducible k-points) on 32 vCPUs (AMD EPYC).", "Together these used 9.7 vCPU-hours."]}}